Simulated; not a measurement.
{"series": "Responses to fields and strains: AlN with 3n Mg on cation sites and n W on cation sites, in a cell of 48 formula units, stress-free", "what_changes": "the number n", "about": "These values are gathered from the members' own records, and the series may have further members that aren't given here. A pair of members is compared in the methods that have both. The methods disagree on it if two put it in opposite orders, each by more than any stated margin, and it's otherwise too close to tell if one is within that margin. Signs are counted likewise. A percentage is null where the mean size is within the margin. Agreement between methods doesn't show that they're right.", "quantities": [{"quantity": "the wurtzite phase's static permittivity along c", "methods_and_checks": ["DFT, for one domain at 0 K, from structures that the learned potential PET-MAD proposed. Each functional has its own relaxations. Against measurements, the static permittivity of stress-free cells in r²SCAN+rVV10 had errors of −35 to +15% (9 values) in AlN and its alloys."], "members": [{"member": "n = 0 (Al48N48)", "r²SCAN+rVV10": 9.15, "r²SCAN": 9.17, "PBEsol": 9.79, "LDA": 9.53, "HSE06": 9.15}, {"member": "n = 1 (Al44Mg3WN48)", "r²SCAN+rVV10": 9.9, "r²SCAN": 9.92, "PBEsol": 10.66, "LDA": 10.41, "HSE06": 9.89}, {"member": "n = 2 (Al40Mg6W2N48)", "r²SCAN+rVV10": 10.77, "r²SCAN": 10.79, "PBEsol": 11.66, "LDA": 11.42, "HSE06": 10.73}, {"member": "n = 4 (Al32Mg12W4N48)", "note": "Its own record lists a doubt. In PBEsol and LDA the wurtzite phase's gap is under 0.6 eV, where a functional's error in the gap can weigh heavily on the responses.", "r²SCAN+rVV10": 11.45, "r²SCAN": 11.48, "PBEsol": 12.5, "LDA": 12.3, "HSE06": 11.38}, {"member": "n = 6 (Al24Mg18W6N48)", "note": "No value in r²SCAN+rVV10. Its gap is under 0.3 eV, so no response was calculated.", "HSE06": 15.59}], "agreement": {"margin": 0.05, "all methods": {"on_each_member's_sign": {"agree": 4, "disagree": 0}, "on_each_pair's_order": {"agree": 6, "disagree": 0}}, "r²SCAN+rVV10 against HSE06": {"on_each_member's_sign": {"agree": 4, "disagree": 0}, "on_each_pair's_order": {"agree": 6, "disagree": 0}, "mean_difference": 0.03, "mean_absolute_difference_as_percent_of_the_mean_size": 0.3, "mean_absolute_difference_in_changes_between_members_as_percent_of_their_mean_size": 3.2}, "r²SCAN against HSE06": {"on_each_member's_sign": {"agree": 4, "disagree": 0}, "on_each_pair's_order": {"agree": 6, "disagree": 0}, "mean_difference": 0.0525, "mean_absolute_difference_as_percent_of_the_mean_size": 0.5, "mean_absolute_difference_in_changes_between_members_as_percent_of_their_mean_size": 3.6}, "PBEsol against HSE06": {"on_each_member's_sign": {"agree": 4, "disagree": 0}, "on_each_pair's_order": {"agree": 6, "disagree": 0}, "mean_difference": 0.865, "mean_absolute_difference_as_percent_of_the_mean_size": 8.4, "mean_absolute_difference_in_changes_between_members_as_percent_of_their_mean_size": 21.2}, "LDA against HSE06": {"on_each_member's_sign": {"agree": 4, "disagree": 0}, "on_each_pair's_order": {"agree": 6, "disagree": 0}, "mean_difference": 0.627, "mean_absolute_difference_as_percent_of_the_mean_size": 6.1, "mean_absolute_difference_in_changes_between_members_as_percent_of_their_mean_size": 23.8}}}, {"quantity": "the wurtzite phase's e33, in C/m²", "methods_and_checks": ["DFT, for one domain at 0 K, from structures that the learned potential PET-MAD proposed. Each functional has its own relaxations. Against measurements, the constants e of stress-free cells in r²SCAN+rVV10 had errors of −13 to +24% (14 values) in AlN and its alloys."], "members": [{"member": "n = 0 (Al48N48)", "r²SCAN+rVV10": 1.51, "r²SCAN": 1.46, "PBEsol": 1.59, "LDA": 1.64, "HSE06": 1.53}, {"member": "n = 1 (Al44Mg3WN48)", "r²SCAN+rVV10": 1.67, "r²SCAN": 1.61, "PBEsol": 1.75, "LDA": 1.85, "HSE06": 1.66}, {"member": "n = 2 (Al40Mg6W2N48)", "r²SCAN+rVV10": 1.85, "r²SCAN": 1.78, "PBEsol": 1.95, "LDA": 2.06, "HSE06": 1.83}, {"member": "n = 4 (Al32Mg12W4N48)", "note": "Its own record lists a doubt. In PBEsol and LDA the wurtzite phase's gap is under 0.6 eV, where a functional's error in the gap can weigh heavily on the responses.", "r²SCAN+rVV10": 1.84, "r²SCAN": 1.75, "PBEsol": 1.93, "LDA": 2.07, "HSE06": 1.75}, {"member": "n = 6 (Al24Mg18W6N48)", "note": "No value in r²SCAN+rVV10. Its gap is under 0.3 eV, so no response was calculated.", "HSE06": 2.27}], "agreement": {"margin": 0.015, "all methods": {"on_each_member's_sign": {"agree": 4, "disagree": 0}, "on_each_pair's_order": {"agree": 5, "disagree": 0, "too_close_to_tell": 1}}, "r²SCAN+rVV10 against HSE06": {"on_each_member's_sign": {"agree": 4, "disagree": 0}, "on_each_pair's_order": {"agree": 5, "disagree": 0, "too_close_to_tell": 1}, "mean_difference": 0.025, "mean_absolute_difference_as_percent_of_the_mean_size": 2.1, "mean_absolute_difference_in_changes_between_members_as_percent_of_their_mean_size": 34.3}, "r²SCAN against HSE06": {"on_each_member's_sign": {"agree": 4, "disagree": 0}, "on_each_pair's_order": {"agree": 6, "disagree": 0}, "mean_difference": -0.0425, "mean_absolute_difference_as_percent_of_the_mean_size": 2.5, "mean_absolute_difference_in_changes_between_members_as_percent_of_their_mean_size": 21.2}, "PBEsol against HSE06": {"on_each_member's_sign": {"agree": 4, "disagree": 0}, "on_each_pair's_order": {"agree": 6, "disagree": 0}, "mean_difference": 0.112, "mean_absolute_difference_as_percent_of_the_mean_size": 6.6, "mean_absolute_difference_in_changes_between_members_as_percent_of_their_mean_size": 39.4}, "LDA against HSE06": {"on_each_member's_sign": {"agree": 4, "disagree": 0}, "on_each_pair's_order": {"agree": 5, "disagree": 0, "too_close_to_tell": 1}, "mean_difference": 0.212, "mean_absolute_difference_as_percent_of_the_mean_size": 12.6, "mean_absolute_difference_in_changes_between_members_as_percent_of_their_mean_size": 67.7}}}, {"quantity": "the wurtzite phase's d33 with its plane clamped, in pm/V", "methods_and_checks": ["DFT, for one domain at 0 K, from structures that the learned potential PET-MAD proposed. Each functional has its own relaxations. Against measurements, the constants d of stress-free cells in r²SCAN+rVV10 had errors of −22 to +28% (9 values) in AlN and its alloys."], "members": [{"member": "n = 0 (Al48N48)", "r²SCAN+rVV10": 3.92, "r²SCAN": 3.81, "PBEsol": 4.48, "LDA": 4.43, "HSE06": 4.02}, {"member": "n = 1 (Al44Mg3WN48)", "r²SCAN+rVV10": 4.96, "r²SCAN": 4.78, "PBEsol": 5.7, "LDA": 5.76, "HSE06": 4.99}, {"member": "n = 2 (Al40Mg6W2N48)", "r²SCAN+rVV10": 6.32, "r²SCAN": 6.05, "PBEsol": 7.31, "LDA": 7.45, "HSE06": 6.29}, {"member": "n = 4 (Al32Mg12W4N48)", "note": "Its own record lists a doubt. In PBEsol and LDA the wurtzite phase's gap is under 0.6 eV, where a functional's error in the gap can weigh heavily on the responses.", "r²SCAN+rVV10": 7.46, "r²SCAN": 7.03, "PBEsol": 8.6, "LDA": 8.93, "HSE06": 7.14}, {"member": "n = 6 (Al24Mg18W6N48)", "note": "No value in r²SCAN+rVV10. Its gap is under 0.3 eV, so no response was calculated.", "HSE06": 14.84}], "agreement": {"margin": 0.05, "all methods": {"on_each_member's_sign": {"agree": 4, "disagree": 0}, "on_each_pair's_order": {"agree": 6, "disagree": 0}}, "r²SCAN+rVV10 against HSE06": {"on_each_member's_sign": {"agree": 4, "disagree": 0}, "on_each_pair's_order": {"agree": 6, "disagree": 0}, "mean_difference": 0.055, "mean_absolute_difference_as_percent_of_the_mean_size": 2.1, "mean_absolute_difference_in_changes_between_members_as_percent_of_their_mean_size": 12.4}, "r²SCAN against HSE06": {"on_each_member's_sign": {"agree": 4, "disagree": 0}, "on_each_pair's_order": {"agree": 6, "disagree": 0}, "mean_difference": -0.192, "mean_absolute_difference_as_percent_of_the_mean_size": 3.4, "mean_absolute_difference_in_changes_between_members_as_percent_of_their_mean_size": 3.7}, "PBEsol against HSE06": {"on_each_member's_sign": {"agree": 4, "disagree": 0}, "on_each_pair's_order": {"agree": 6, "disagree": 0}, "mean_difference": 0.913, "mean_absolute_difference_as_percent_of_the_mean_size": 16.3, "mean_absolute_difference_in_changes_between_members_as_percent_of_their_mean_size": 31.1}, "LDA against HSE06": {"on_each_member's_sign": {"agree": 4, "disagree": 0}, "on_each_pair's_order": {"agree": 6, "disagree": 0}, "mean_difference": 1.03, "mean_absolute_difference_as_percent_of_the_mean_size": 18.4, "mean_absolute_difference_in_changes_between_members_as_percent_of_their_mean_size": 42.5}}}, {"quantity": "the wurtzite phase's thickness coupling kt², in %", "methods_and_checks": ["DFT, for one domain at 0 K, from structures that the learned potential PET-MAD proposed. Each functional has its own relaxations. Against measurements, the coupling of stress-free cells in r²SCAN+rVV10 had errors of −4 to +94% (7 values) in AlN and its alloys."], "members": [{"member": "n = 0 (Al48N48)", "r²SCAN+rVV10": 6.8, "r²SCAN": 6.4, "PBEsol": 7.6, "LDA": 7.9, "HSE06": 7.1}, {"member": "n = 1 (Al44Mg3WN48)", "r²SCAN+rVV10": 8.6, "r²SCAN": 8.0, "PBEsol": 9.6, "LDA": 10.3, "HSE06": 8.6}, {"member": "n = 2 (Al40Mg6W2N48)", "r²SCAN+rVV10": 10.9, "r²SCAN": 10.1, "PBEsol": 12.1, "LDA": 13.2, "HSE06": 10.8}, {"member": "n = 4 (Al32Mg12W4N48)", "note": "Its own record lists a doubt. In PBEsol and LDA the wurtzite phase's gap is under 0.6 eV, where a functional's error in the gap can weigh heavily on the responses.", "r²SCAN+rVV10": 11.9, "r²SCAN": 10.8, "PBEsol": 13.0, "LDA": 14.5, "HSE06": 11.1}, {"member": "n = 6 (Al24Mg18W6N48)", "note": "No value in r²SCAN+rVV10. Its gap is under 0.3 eV, so no response was calculated.", "HSE06": 19.6}], "agreement": {"margin": 0.15, "all methods": {"on_each_member's_sign": {"agree": 4, "disagree": 0}, "on_each_pair's_order": {"agree": 6, "disagree": 0}}, "r²SCAN+rVV10 against HSE06": {"on_each_member's_sign": {"agree": 4, "disagree": 0}, "on_each_pair's_order": {"agree": 6, "disagree": 0}, "mean_difference": 0.15, "mean_absolute_difference_as_percent_of_the_mean_size": 3.2, "mean_absolute_difference_in_changes_between_members_as_percent_of_their_mean_size": 23.9}, "r²SCAN against HSE06": {"on_each_member's_sign": {"agree": 4, "disagree": 0}, "on_each_pair's_order": {"agree": 6, "disagree": 0}, "mean_difference": -0.575, "mean_absolute_difference_as_percent_of_the_mean_size": 6.1, "mean_absolute_difference_in_changes_between_members_as_percent_of_their_mean_size": 9.2}, "PBEsol against HSE06": {"on_each_member's_sign": {"agree": 4, "disagree": 0}, "on_each_pair's_order": {"agree": 6, "disagree": 0}, "mean_difference": 1.17, "mean_absolute_difference_as_percent_of_the_mean_size": 12.5, "mean_absolute_difference_in_changes_between_members_as_percent_of_their_mean_size": 31.7}, "LDA against HSE06": {"on_each_member's_sign": {"agree": 4, "disagree": 0}, "on_each_pair's_order": {"agree": 6, "disagree": 0}, "mean_difference": 2.08, "mean_absolute_difference_as_percent_of_the_mean_size": 22.1, "mean_absolute_difference_in_changes_between_members_as_percent_of_their_mean_size": 59.9}}}, {"quantity": "the wurtzite phase's C33, in GPa", "methods_and_checks": ["DFT, for one domain at 0 K, from structures that the learned potential PET-MAD proposed. Each functional has its own relaxations. Against measurements, the stiffness of stress-free cells in r²SCAN+rVV10 had errors of −16 to +14% (19 values) in AlN and its alloys."], "members": [{"member": "n = 0 (Al48N48)", "r²SCAN+rVV10": 384.0, "r²SCAN": 384.0, "PBEsol": 354.0, "LDA": 371.0, "HSE06": 381.0}, {"member": "n = 1 (Al44Mg3WN48)", "r²SCAN+rVV10": 336.0, "r²SCAN": 336.0, "PBEsol": 308.0, "LDA": 321.0, "HSE06": 333.0}, {"member": "n = 2 (Al40Mg6W2N48)", "r²SCAN+rVV10": 293.0, "r²SCAN": 294.0, "PBEsol": 266.0, "LDA": 276.0, "HSE06": 291.0}, {"member": "n = 4 (Al32Mg12W4N48)", "note": "Its own record lists a doubt. In PBEsol and LDA the wurtzite phase's gap is under 0.6 eV, where a functional's error in the gap can weigh heavily on the responses.", "r²SCAN+rVV10": 247.0, "r²SCAN": 248.0, "PBEsol": 224.0, "LDA": 232.0, "HSE06": 245.0}, {"member": "n = 6 (Al24Mg18W6N48)", "note": "No value in r²SCAN+rVV10. Its gap is under 0.3 eV, so no response was calculated.", "HSE06": 153.0}], "agreement": {"margin": 1.5, "all methods": {"on_each_member's_sign": {"agree": 4, "disagree": 0}, "on_each_pair's_order": {"agree": 6, "disagree": 0}}, "r²SCAN+rVV10 against HSE06": {"on_each_member's_sign": {"agree": 4, "disagree": 0}, "on_each_pair's_order": {"agree": 6, "disagree": 0}, "mean_difference": 2.5, "mean_absolute_difference_as_percent_of_the_mean_size": 0.8, "mean_absolute_difference_in_changes_between_members_as_percent_of_their_mean_size": 0.9}, "r²SCAN against HSE06": {"on_each_member's_sign": {"agree": 4, "disagree": 0}, "on_each_pair's_order": {"agree": 6, "disagree": 0}, "mean_difference": 3.0, "mean_absolute_difference_as_percent_of_the_mean_size": 1.0, "mean_absolute_difference_in_changes_between_members_as_percent_of_their_mean_size": 0.0}, "PBEsol against HSE06": {"on_each_member's_sign": {"agree": 4, "disagree": 0}, "on_each_pair's_order": {"agree": 6, "disagree": 0}, "mean_difference": -24.5, "mean_absolute_difference_as_percent_of_the_mean_size": 7.8, "mean_absolute_difference_in_changes_between_members_as_percent_of_their_mean_size": 4.0}, "LDA against HSE06": {"on_each_member's_sign": {"agree": 4, "disagree": 0}, "on_each_pair's_order": {"agree": 6, "disagree": 0}, "mean_difference": -12.5, "mean_absolute_difference_as_percent_of_the_mean_size": 4.0, "mean_absolute_difference_in_changes_between_members_as_percent_of_their_mean_size": 3.6}}}]}